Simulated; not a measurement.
{"formula": "CuFe2S3", "space_group": "Pnma", "property": "Bader charges", "method": {"name": "r²SCAN, with Bader's analysis of the density", "program": "our DFT code", "known_error": "In our tests on over 100 crystals, our DFT code's and VASP's mean charges of an element differed by 0.01 e in the median, and by about 0.3 e at most, in perchlorates, where our DFT code's match a calculation with all the electrons."}, "notes": ["A Bader charge is not an oxidation state: in a salt it's usually smaller, and in an alloy it also counts how the atoms share the space.", "Our own script averages the atoms' charges, and gives any maximum of the density on a bond between two like atoms of a non-metal or metalloid to those atoms.", "The remaining notes are on the crystal's structure and ground state.", "r²SCAN's large moments can open a gap in a chalcogenide or pnictide of Fe, Co or Ni that is really a metal, as FeSe is, though a real gap may also be over twice as wide.", "r²SCAN can choose the wrong magnetic order, or give one to a crystal that really has none."], "values": {"mean_charges_e": {"Cu": 0.6, "Fe": 1.09, "S": -0.93}, "mean_basin_volumes_Å3": {"Cu": 13.5, "Fe": 12.1, "S": 24.2}}, "structure": {"cell": {"a": 6.224, "b": 11.027, "c": 6.426}, "sites": [["Cu", "4c", 0.1194, 0.25, 0.0812], ["Fe", "8d", 0.1326, 0.0858, 0.5829], ["S", "4c", 0.2548, 0.25, 0.4103], ["S", "8d", 0.2357, 0.5857, 0.4104]], "relaxed_in": "r²SCAN", "starting_structure": "a measured one from the Crystallography Open Database"}, "ground_state": {"method": "r²SCAN", "program": "our DFT code", "energy_above_hull_meV_per_atom": 0, "magnetic_order": "antiferromagnetic"}, "run_times": {"this_property": ["Our DFT code, r²SCAN single point with Bader charges (24 atoms, 90 k-points, spin-polarised): 50 s on 16 vCPUs (AMD EPYC)."]}}